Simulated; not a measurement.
{"formula": "NaBa4Sb3O12", "space_group": "Im-3m", "property": "lattice thermal conductivity", "of": {"temperature_K": 300}, "method": {"name": "the phonons' Boltzmann equation with three-phonon, four-phonon and isotope scattering, and wave-like tunnelling between branches, on forces from r²SCAN", "program": "The DFT code, phono3py 4.13 and FourPhonon 1.3, with our own scripts for the force constants", "known_error": "In our test of r²SCAN near 300 K on 44 crystals that are bonded in three dimensions, it lay typically 13% above single crystals' measured values and 50% above polycrystals', and one in ten was off by a factor of 2."}, "notes": ["The conductivity is a mean over directions, for the perfect lattice as it is at 0 K, whether or not that survives to this temperature.", "The force constants were fitted to the forces in 34 randomly displaced supercells, with Born charges found by perturbation theory with r²SCAN.", "The strongest bonds set the cubic forces' share, which says little of a loosely held atom.", "The carriers' medians are weighted by the heat that each mode carries, and that of the free path needn't be the product of the other two. These medians follow whichever modes still carry the heat, so more scattering can raise them.", "Branches are counted from the lowest at each wavevector.", "The phonons' mesh has 343 wavevectors, and a listed mode's share of the heat is that of all its equivalent wavevectors together. The modes nearest Γ also stand for the longer waves that the mesh misses, so their shares, and those of the lowest frequencies, depend on the mesh.", "Tunnelling between branches is in the conductivity, and is left out of the shares of the heat and of the medians.", "Wavevectors q are in the reciprocal axes of the conventional cell.", "The values leave out spin–orbit coupling.", "The remaining notes are on the crystal's structure and ground state.", "The gap in r²SCAN is typically 20 to 30% too narrow, by our tests."], "structure": {"cell": {"a": 8.3}, "sites": [["Na", "2a", 0, 0, 0], ["Ba", "8c", 0.25, 0.25, 0.25], ["Sb", "6b", 0, 0.5, 0.5], ["O", "12d", 0.25, 0, 0.5], ["O", "12e", 0.2724, 0, 0]], "relaxed_in": "r²SCAN", "starting_structure": "a measured one from the Crystallography Open Database"}, "values": {"conductivity_W_per_m_K": 3.5, "isotopically_pure_conductivity_W_per_m_K": 3.5, "conductivity_in_100_nm_grains_W_per_m_K": 2.6, "frequency_below_which_heat_is_carried_in_100_nm_grains_cm-1": {"50%": 74, "90%": 266}, "percent_of_heat_by_the_lowest_three_branches_in_100_nm_grains": 50, "lattice_thermal_diffusivity_mm2_per_s": 1.5, "isochoric_heat_capacity_MJ_per_m3_K": 2.37, "heat_carriers": {"median_free_path_nm": 24, "median_speed_km_per_s": 2.8, "median_lifetime_ps": 7.9, "percent_of_heat_capacity_that_carries_half_the_heat": 0.74}, "frequency_below_which_heat_is_carried_cm-1": {"50%": 56, "90%": 208}, "percent_of_heat_by_frequency_cm-1": {"0 to 50": 46, "50 to 100": 25, "100 to 150": 13, "150 to 200": 6, "200 to 250": 3, "250 to 300": 2, "300 to 350": 2, "over 350": 3}, "percent_of_heat_by_branch": {"1": 18, "2": 22, "3": 22, "4": 7, "5": 0, "6": 0, "7 to 60": 30}, "modes_that_carry_the_most_heat": [{"branch": 3, "at": "q = (1/7, 1/7, 0)", "equivalent_wavevectors": 12, "frequency_cm-1": 46, "speed_km_per_s": 5.3, "lifetime_ps": 21, "percent_of_heat": 18.5}, {"branch": 2, "at": "q = (1/7, 1/7, 0)", "equivalent_wavevectors": 12, "frequency_cm-1": 27, "speed_km_per_s": 3.2, "lifetime_ps": 27, "percent_of_heat": 8.5}, {"branch": 1, "at": "q = (1/7, 1/7, 0)", "equivalent_wavevectors": 12, "frequency_cm-1": 27, "speed_km_per_s": 3.2, "lifetime_ps": 21, "percent_of_heat": 6.6}, {"branch": 4, "at": "q = (2/7, 1/7, 1/7)", "equivalent_wavevectors": 24, "frequency_cm-1": 74, "speed_km_per_s": 4.0, "lifetime_ps": 6.0, "percent_of_heat": 4.5}, {"branch": 2, "at": "q = (2/7, 1/7, 1/7)", "equivalent_wavevectors": 24, "frequency_cm-1": 45, "speed_km_per_s": 2.8, "lifetime_ps": 12, "percent_of_heat": 4.2}, {"branch": 1, "at": "q = (2/7, 1/7, 1/7)", "equivalent_wavevectors": 24, "frequency_cm-1": 45, "speed_km_per_s": 2.7, "lifetime_ps": 12, "percent_of_heat": 4.2}, {"branch": 3, "at": "q = (2/7, 0, 0)", "equivalent_wavevectors": 6, "frequency_cm-1": 63, "speed_km_per_s": 4.8, "lifetime_ps": 9.0, "percent_of_heat": 2.7}, {"branch": 2, "at": "q = (3/7, 2/7, 1/7)", "equivalent_wavevectors": 48, "frequency_cm-1": 63, "speed_km_per_s": 2.1, "lifetime_ps": 5.4, "percent_of_heat": 1.9}], "heat_capacity_weighted_anharmonic_linewidth_percent_of_frequency": 2.5, "cubic_forces_at_classical_thermal_displacements_percent_of_harmonic": 17, "four_phonon_percent_of_heat_carrying_phonons_scattering": 10, "tunnelling_percent_of_conductivity": 14}, "ground_state": {"method": "r²SCAN", "program": "dft", "energy_above_hull_meV_per_atom": 0, "magnetic_order": "none"}, "notes_on_the_results": {"notes": ["The conductivity would be 11% higher without four-phonon scattering, and unchanged in the relaxation-time approximation.", "Our own correction for the longest sound waves, which phono3py's mesh samples poorly, gives 15% of the conductivity.", "The grains' walls are taken to scatter every phonon. The conductivity in grains includes 0.50 W/(m K) of tunnelling, which was calculated again with the walls' scattering added to the modes' widths.", "Tunnelling isn't calculated again for the mean values without four-phonon scattering and with one isotope of each element, but is held at 0.50 W/(m K).", "By the fitted force constants, the lowest optical mode at Γ is 63 cm⁻¹, with 100% of its kinetic energy on Ba; and the lowest mode of the waves that double the cell, at N, is 68 cm⁻¹, moving the atoms mostly across the wavevector, with 81% of its kinetic energy on Ba and 13% on Sb. A mode can be low because its atoms are heavy, so these shares needn't show which atom is held most loosely.", "A separate calculation of its harmonic spectrum, by frozen waves, found no imaginary mode at its own wavevectors."]}, "run_times": {"this_property": ["Drawing of randomly displaced supercells: 1 s on 4 vCPUs (AMD EPYC).", "r²SCAN single point, 24 runs: from 9 s (100 atoms, 2 k-points) to 34 s (100 atoms, 9 k-points) on 16 vCPUs (AMD EPYC), summing to 5.2 min.", "r²SCAN single point, 14 runs: from 12 s (60 atoms, 2 k-points) to 24 s (60 atoms, 4 k-points) on 4 vCPUs (AMD EPYC), summing to 4.1 min.", "r²SCAN DFPT permittivity and Born charges with their ground state (20 atoms, 4×4×4 k-mesh, further k-points of its own for the field's response): 15 s on 16 vCPUs (AMD EPYC).", "phono3py and FourPhonon, phonon Boltzmann transport with three-phonon scattering and randomly sampled four-phonon processes, after a fit of force constants to given forces (20 atoms, 343 three-phonon q-points): 82 s on 16 vCPUs (AMD EPYC).", "Together these used 2.1 vCPU-hours."]}}